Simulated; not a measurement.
{"formula": "LiPrSn2", "space_group": "Cmcm", "property": "Seebeck coefficient against doping and temperature", "of": {"carriers": "electrons"}, "method": {"name": "Boltzmann equation at a constant relaxation time, on r²SCAN's bands with spin–orbit coupling", "program": "VASP 6.6.1 and BoltzTraP2 26.3.1", "known_error": "In our tests on six undoped semimetals at 300 K, it had the wrong sign in four, and missed the measured coefficients by 9 to 177 μV/K. In later tests with our DFT code on ScAs and WSi₂, whose bands overlap by over 1 eV, it had the right signs, and missed their small coefficients by up to 7 μV/K. Our only test on a doped crystal whose bands overlap by over 0.1 eV in r²SCAN was Cu₃SbSe₄, which is really a semiconductor, and there it missed measured coefficients by up to 340 μV/K."}, "notes": ["The bands are VASP's, with its own PAW files, since our DFT code can't give spin–orbit coupling with the PAW files that we made to hold 4f in the core. So their gap without the coupling can differ from the ground state's.", "Each mass is that of one parabolic band with as many electrons and the same conductivity or Seebeck coefficient. Those are of the electrons alone, and count the undoped crystal's own among them.", "The values without an axis are for grains of all orientations side by side.", "While one sign of carrier conducts, the coefficient depends on how the relaxation time changes with energy, and not on its length. The second set of values has scattering in proportion to the density of states, which in doped crystals missed measurements by more, nearly always falling short, and sometimes had the wrong sign. Among undoped semimetals it had the measured sign in CoSi, NbP, NbAs, TaAs and ScAs, but on r²SCAN's bands not in Fe₂VAl.", "Doping only moves the Fermi level in the static crystal's bands, which is crude at 10²¹ per cm³. Phonon drag and polarons are left out, and whether the crystal can be so doped or so heated isn't calculated.", "The remaining notes are on the crystal's structure and ground state.", "A real form can lie above another if it is made at high pressure or temperature. DFT can also misrank two forms, as r²SCAN puts rutile above anatase, and hcp Co above bcc.", "Pr is calculated as trivalent, with its 4f electrons held in the core, so their moment and levels are left out. Its PAW file is pslibrary's, regenerated with an added f projector that was set by agreement with VASP.", "The ground state's values with spin–orbit coupling are our DFT code's without it, plus the changes that VASP finds in r²SCAN, since our DFT code can't add it with our PAW files that hold 4f electrons in the core."], "caution": "Some of these results are doubtful; see the notes after them.", "structure": {"cell": {"a": 4.542, "b": 19.247, "c": 4.502}, "sites": [["Li", "4c", 0, 0.1748, 0.25], ["Pr", "4c", 0, 0.3937, 0.25], ["Sn", "4c", 0, 0.0439, 0.25], ["Sn", "4c", 0, 0.7499, 0.25]], "relaxed_in": "r²SCAN", "starting_structure": "a calculated one from the Materials Project"}, "values": {"seebeck_coefficient_microvolt_per_K": null}, "ground_state": {"method": "r²SCAN", "program": "our DFT code", "energy_above_hull_meV_per_atom": 19, "magnetic_order_without_4f_moments": "none"}, "notes_on_the_results": {"notes": ["The interpolation misses further points by about 14 meV, which is more than our check allows. So the figures are only a guide, and aren't counted as this crystal's values.", "The undoped crystal's own electrons and holes change the coefficient by 10 μV/K or more up to 10²¹ per cm³ at 300 K, up to 10²¹ at 600 K and up to 10²¹ at 900 K, and the second set's often at heavier doping and lower temperature too. Those values hang on the overlap, and on giving electrons and holes the same relaxation time. r²SCAN can close a real gap.", "The bands have an overlap of 0.77 eV, against an overlap of 0.84 eV without spin–orbit coupling. A narrow gap or an overlap can change much with the method, and these results with it. The 4f electrons of Pr are held in the core. That leaves out their moments, which would scatter the carriers, and their levels, which may lie in the gap and trap them.", "Within 0.3 eV of their bottom, the conduction bands have minima at a point near k = (0, 0, 0.38) (2 valleys), at a point near k = (0, 0.4, 0.49) (2 valleys, 0.12 eV higher), at a point near k = (0.11, 0.01, 0.25) (4 valleys, 0.13 eV higher), at a point near k = (0.01, 0.99, 0.45) (2 valleys, 0.13 eV higher) and further off at other points. Here k is in the reciprocal axes of the conventional cell. Valleys with a barrier of under 15 meV between them count as one.", "BoltzTraP2 interpolated the bands from 765 k-points that symmetry leaves distinct, and misses further points in and around the overlap by about 14 meV.", "If the real crystal has a gap, even HSE06 may leave it too narrow or closed, since the structure was relaxed without one, which can move the bonds that set it.", "The undoped values hang on the overlap, and the coefficient above all on the assumption that electrons and holes have the same relaxation time. At 300 K the two sets disagree even in its sign, so the bands alone don't settle it.", "The highest power factor is sought among the dopings of 10¹⁷ to 10²¹ per cm³ that give the coefficient the carriers' own sign, and leave the Fermi level within 0.5 eV of the overlap. At 300, 600 and 900 K its coefficient is under 100 μV/K in size, so the carriers' own conduction of heat would leave a poor thermoelectric.", "The remaining notes are on the crystal's structure and ground state.", "Another structure of this formula, one built by analogy with a form of LiPrGe₂, in space group Pnma, lies 8 meV per atom below the crystal."]}, "run_times": {"this_property": ["VASP, r²SCAN single point (8 atoms, 32 k-points, light settings): 1.7 min on 4 vCPUs (AMD EPYC).", "VASP, r²SCAN single point (8 atoms, 280 k-points): 2.6 min on 16 vCPUs (AMD EPYC).", "VASP, r²SCAN single point with band energies (8 atoms, 280 k-points, bands at 134 k-points): 20 min on 16 vCPUs (AMD EPYC).", "VASP, r²SCAN+SOC single point with band energies, 4 runs (8 atoms, 270 k-points): from 29 min (bands at 48 k-points) to 2.9 h (bands at 233 k-points) on 16 vCPUs, summing to 7.2 h.", "BoltzTraP2, band interpolation and Boltzmann transport (8 atoms, 20 bands, 765 irreducible k-points): 34 s on 4 vCPUs (AMD EPYC).", "BoltzTraP2, band interpolation and search for valleys (8 atoms, 20 bands, 765 irreducible k-points): 27 s on 4 vCPUs (AMD EPYC).", "Together these used 122 vCPU-hours."]}}